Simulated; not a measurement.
{"formula": "C4H5AgN4S2", "space_group": "P-1", "property": "Seebeck coefficient against doping and temperature", "of": {"carriers": "electrons"}, "method": {"name": "Boltzmann equation at a constant relaxation time, on r²SCAN's bands with spin–orbit coupling and without rVV10", "program": "The DFT code and BoltzTraP2 26.3.1", "known_error": "In our only tests with gaps over 1 eV in r²SCAN, on three oxides and TiCoSb, whose gaps reach 2.2 eV, it fell short of all 14 measured coefficients, typically by a third."}, "notes": ["BoltzTraP2 interpolated the bands from 112 k-points that symmetry leaves distinct, and misses further points near the edges by about 1 meV.", "Each mass is that of one parabolic band with as many electrons and the same conductivity or Seebeck coefficient.", "The values without an axis are for grains of all orientations side by side. In so low a symmetry the axes are the conductivity's principal ones, which are found anew at each doping and temperature.", "While one sign of carrier conducts, the coefficient depends on how the relaxation time changes with energy, and not on its length. The second set of values has scattering in proportion to the density of states, which in doped crystals missed measurements by more, nearly always falling short, and sometimes had the wrong sign.", "The highest power factor is sought among the dopings of 10¹⁷ to 10²¹ per cm³ that give the coefficient the carriers' own sign, and leave the Fermi level within 0.5 eV of the gap.", "Doping only moves the Fermi level in the static crystal's bands, which is crude at 10²¹ per cm³. Phonon drag and polarons are left out, and whether the crystal can be so doped or so heated isn't calculated.", "The remaining notes are on the crystal's structure and ground state.", "r²SCAN+rVV10 puts Cu's and Ag's filled d levels too high, so such a compound's gap is typically 0.6 to 1.1 eV too narrow, and can close."], "caution": "The crystal's structure or ground state is in some doubt; see the notes after the results.", "structure": {"cell": {"a": 7.574, "b": 7.357, "c": 7.813, "alpha": 80.87, "beta": 83.92, "gamma": 65.53}, "sites": [["Ag", "2i", 0.0693, 0.4032, 0.3428], ["C", "2i", 0.1867, 0.7992, 0.3857], ["C", "2i", 0.2102, 0.9771, 0.0893], ["C", "2i", 0.2555, 0.4715, 0.9644], ["C", "2i", 0.4505, 0.8555, 0.3256], ["N", "2i", 0.1803, 0.549, 0.8321], ["N", "2i", 0.2805, 0.8819, 0.2602], ["N", "2i", 0.3077, 0.7244, 0.5165], ["N", "2i", 0.471, 0.7597, 0.4823], ["H", "2i", 0.0683, 0.1005, 0.1019], ["H", "2i", 0.2024, 0.8659, 0.0169], ["H", "2i", 0.2807, 0.6555, 0.6354], ["H", "2i", 0.3118, 1.0373, 0.0235], ["H", "2i", 0.4468, 0.0903, 0.7445], ["S", "2i", 0.0369, 0.199, 0.626], ["S", "2i", 0.3646, 0.3664, 0.1462]], "relaxed_in": "r²SCAN+rVV10", "starting_structure": "a measured one from the Crystallography Open Database"}, "values": {"net_doping_per_cm3": [1e+18, 1e+19, 1e+20, 1e+21], "seebeck_coefficient_microvolt_per_K": {"300 K": [-675, -477, -279, -87], "600 K": [-720, -521, -322, -117], "900 K": [-738, -539, -340, -134]}, "seebeck_coefficient_with_scattering_by_density_of_states_microvolt_per_K": {"300 K": [-649, -450, -256, -80], "600 K": [-709, -511, -313, -113], "900 K": [-732, -534, -335, -131]}, "seebeck_coefficient_by_axis_microvolt_per_K": {"best conducting": {"300 K": [-686, -488, -291, -100], "600 K": [-730, -531, -332, -126], "900 K": [-744, -546, -346, -139]}, "second": {"300 K": [-656, -457, -259, -59], "600 K": [-696, -498, -298, -91], "900 K": [-718, -519, -320, -114]}, "third": {"300 K": [-673, -475, -277, -80], "600 K": [-719, -521, -322, -119], "900 K": [-747, -549, -350, -150]}}, "conductivity_over_relaxation_time_1e18_per_ohm_m_s": {"300 K": [0.0085, 0.085, 0.83, 7.0], "600 K": [0.0065, 0.065, 0.64, 5.4], "900 K": [0.0051, 0.051, 0.5, 4.2]}, "conductivity_over_relaxation_time_by_axis_1e18_per_ohm_m_s": {"best conducting": {"300 K": [0.015, 0.15, 1.5, 14], "600 K": [0.013, 0.13, 1.2, 11], "900 K": [0.01, 0.1, 1.0, 8.9]}, "second": {"300 K": [0.0088, 0.087, 0.84, 5.8], "600 K": [0.0056, 0.055, 0.54, 4.0], "900 K": [0.0039, 0.039, 0.38, 3.0]}, "third": {"300 K": [0.0017, 0.017, 0.16, 1.3], "600 K": [0.0012, 0.012, 0.12, 1.0], "900 K": [0.00099, 0.0099, 0.098, 0.84]}}, "fermi_level_above_the_conduction_band_bottom_eV": {"300 K": [-0.15, -0.09, -0.03, 0.06], "600 K": [-0.34, -0.22, -0.1, 0.04], "900 K": [-0.55, -0.37, -0.19, 0.01]}, "conductivity_mass_in_electron_masses": {"300 K": [3.3, 3.3, 3.4, 4.1], "600 K": [4.3, 4.4, 4.4, 5.2], "900 K": [5.6, 5.6, 5.7, 6.7]}, "seebeck_mass_in_electron_masses": {"300 K": [4.1, 4.1, 4.0, 3.1], "600 K": [2.9, 2.9, 2.8, 2.2], "900 K": [2.2, 2.2, 2.2, 1.7]}, "highest_power_factor_over_relaxation_time_1e10_W_per_m_K2_s": {"300 K": 8.3, "600 K": 9.7, "900 K": 9.1}, "doping_at_that_power_factor_per_cm3": {"300 K": 3e+20, "600 K": 4e+20, "900 K": 5e+20}, "seebeck_coefficient_at_that_power_factor_microvolt_per_K": {"300 K": -178, "600 K": -194, "900 K": -198}, "gap_of_these_bands_eV": 3.29}, "ground_state": {"method": "r²SCAN+rVV10", "program": "dft", "energy_above_hull_meV_per_atom": 205, "magnetic_order": "none"}, "notes_on_the_results": {"notes": ["The bands have a gap of 3.29 eV, against a gap of 3.30 eV without spin–orbit coupling.", "Within 0.3 eV of their bottom, the conduction bands have minima at the zone-boundary point k = (0.5, 0, 0.5) (one valley). Here k is in the reciprocal axes of the conventional cell. Valleys with a barrier of under 15 meV between them count as one.", "The remaining notes are on the crystal's structure and ground state.", "The crystal's relaxation moved far from the starting structure.", "Its volume ends 8% smaller and its cell's c ends 7% shorter than in the measured structure from which it began. The calculation leaves out thermal and zero-point expansion."]}, "run_times": {"this_property": ["r²SCAN single point, 2 runs (32 atoms): 6 s (3×3×3 k-mesh) and 14 s (120 k-points) on 16 vCPUs (AMD EPYC).", "r²SCAN single point with band energies, 3 runs (32 atoms, 3×3×3 k-mesh): from 9 s (bands at 30 k-points) to 18 s (bands at 126 k-points) on 16 vCPUs (AMD EPYC), summing to 41 s.", "r²SCAN+SOC single point with band energies, 2 runs (32 atoms, 3×3×3 k-mesh): 46 s (bands at 79 k-points) and 50 s (bands at 61 k-points) on 16 vCPUs.", "BoltzTraP2, band interpolation and Boltzmann transport (32 atoms, 13 bands, 112 irreducible k-points): 4 s on 4 vCPUs (AMD EPYC).", "BoltzTraP2, band interpolation and search for valleys (32 atoms, 13 bands, 112 irreducible k-points): 2 s on 4 vCPUs (AMD EPYC).", "Together these used 42 vCPU-minutes."]}}